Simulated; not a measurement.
{"series": "surface segregation, as the crystal changes (dopant: In; its sublattice: cation sites; face: (10-10); cover: none)", "what_changes": "the crystal", "about": "These values are gathered from the members' own records, and the series may have further members that aren't given here. A pair of members is compared in the methods that have both. The methods disagree on it if two put it in opposite orders, each by more than any stated margin, and it's otherwise too close to tell if one is within that margin. Signs are counted likewise. A percentage is null where the mean size is within the margin. Agreement between methods doesn't show that they're right.", "quantities": [{"quantity": "the segregation energy from a deep layer to the lowest site in the outermost layer of the atoms that it replaces, with any cover left in place, in eV", "methods_and_checks": ["Plane-wave PAW DFT on slabs in the DFT code, with no zero-point terms. The structures were relaxed with r²SCAN+rVV10, and any other method is a single point on those. This sort of step missed our check against measurements. Against 6 measured segregation enthalpies on Si(001) and Ge(001), r²SCAN+rVV10 was off by 0.29 eV on average (53% of their mean size), and too low in 4. On the same structures the error was 0.30 eV (53%) in HSE06-D3(BJ), 0.26 eV (47%) in rev-vdW-DF2, 0.28 eV (51%) in RPBE. Of 9 differences over 0.3 eV between those cases, r²SCAN+rVV10 had the right sign in 8, and was off by 0.39 eV (72%) on average. The references are all one laboratory's, from growth that may not have reached equilibrium, and no compound was checked. RPBE has no dispersion term, so can put a state that dispersion binds, as it does a large adsorbed molecule, far too high. The methods' agreement is therefore also counted without it. "], "members": [{"member": "AlN", "r²SCAN+rVV10": -0.73, "HSE06-D3(BJ)": -0.69, "rev-vdW-DF2": -0.81, "RPBE": -0.88, "ωB97M-V": -0.61}, {"member": "GaN", "r²SCAN+rVV10": -0.28, "HSE06-D3(BJ)": -0.21, "rev-vdW-DF2": -0.31, "RPBE": -0.33, "ωB97M-V": -0.18}], "agreement": {"margin": 0.03, "all methods but RPBE": {"on_each_member's_sign": {"agree": 2, "disagree": 0}, "on_each_pair's_order": {"agree": 1, "disagree": 0}}, "all methods": {"on_each_member's_sign": {"agree": 2, "disagree": 0}, "on_each_pair's_order": {"agree": 1, "disagree": 0}}, "HSE06-D3(BJ) against r²SCAN+rVV10": {"on_each_member's_sign": {"agree": 2, "disagree": 0}, "on_each_pair's_order": {"agree": 1, "disagree": 0}, "mean_difference": 0.055, "mean_absolute_difference_as_percent_of_the_mean_size": 10.9, "mean_absolute_difference_in_changes_between_members_as_percent_of_their_mean_size": 6.7}, "rev-vdW-DF2 against r²SCAN+rVV10": {"on_each_member's_sign": {"agree": 2, "disagree": 0}, "on_each_pair's_order": {"agree": 1, "disagree": 0}, "mean_difference": -0.055, "mean_absolute_difference_as_percent_of_the_mean_size": 10.9, "mean_absolute_difference_in_changes_between_members_as_percent_of_their_mean_size": 11.1}, "ωB97M-V against r²SCAN+rVV10": {"on_each_member's_sign": {"agree": 2, "disagree": 0}, "on_each_pair's_order": {"agree": 1, "disagree": 0}, "mean_difference": 0.11, "mean_absolute_difference_as_percent_of_the_mean_size": 21.8, "mean_absolute_difference_in_changes_between_members_as_percent_of_their_mean_size": 4.4}, "RPBE against r²SCAN+rVV10": {"on_each_member's_sign": {"agree": 2, "disagree": 0}, "on_each_pair's_order": {"agree": 1, "disagree": 0}, "mean_difference": -0.1, "mean_absolute_difference_as_percent_of_the_mean_size": 19.8, "mean_absolute_difference_in_changes_between_members_as_percent_of_their_mean_size": 22.2}}}, {"quantity": "the segregation energy from a deep layer to the lowest site in the second outermost layer of the atoms that it replaces, with any cover left in place, in eV", "methods_and_checks": ["Plane-wave PAW DFT on slabs in the DFT code, with no zero-point terms. The structures were relaxed with r²SCAN+rVV10, and any other method is a single point on those. This sort of step missed our check against measurements. Against 6 measured segregation enthalpies on Si(001) and Ge(001), r²SCAN+rVV10 was off by 0.29 eV on average (53% of their mean size), and too low in 4. On the same structures the error was 0.30 eV (53%) in HSE06-D3(BJ), 0.26 eV (47%) in rev-vdW-DF2, 0.28 eV (51%) in RPBE. Of 9 differences over 0.3 eV between those cases, r²SCAN+rVV10 had the right sign in 8, and was off by 0.39 eV (72%) on average. The references are all one laboratory's, from growth that may not have reached equilibrium, and no compound was checked. RPBE has no dispersion term, so can put a state that dispersion binds, as it does a large adsorbed molecule, far too high. The methods' agreement is therefore also counted without it. "], "members": [{"member": "AlN", "r²SCAN+rVV10": 0.06, "HSE06-D3(BJ)": 0.06, "rev-vdW-DF2": 0.04, "RPBE": -0.03, "ωB97M-V": 0.08}, {"member": "GaN", "r²SCAN+rVV10": 0.03, "HSE06-D3(BJ)": 0.05, "rev-vdW-DF2": 0.02, "RPBE": -0.01, "ωB97M-V": 0.06}], "agreement": {"margin": 0.03, "all methods but RPBE": {"on_each_member's_sign": {"agree": 1, "disagree": 0, "too_close_to_tell": 1}, "on_each_pair's_order": {"agree": 0, "disagree": 0, "too_close_to_tell": 1}}, "all methods": {"on_each_member's_sign": {"agree": 0, "disagree": 0, "too_close_to_tell": 2}, "on_each_pair's_order": {"agree": 0, "disagree": 0, "too_close_to_tell": 1}}, "HSE06-D3(BJ) against r²SCAN+rVV10": {"on_each_member's_sign": {"agree": 1, "disagree": 0, "too_close_to_tell": 1}, "on_each_pair's_order": {"agree": 0, "disagree": 0, "too_close_to_tell": 1}, "mean_difference": 0.01, "mean_absolute_difference_as_percent_of_the_mean_size": 22.2, "mean_absolute_difference_in_changes_between_members_as_percent_of_their_mean_size": null}, "rev-vdW-DF2 against r²SCAN+rVV10": {"on_each_member's_sign": {"agree": 1, "disagree": 0, "too_close_to_tell": 1}, "on_each_pair's_order": {"agree": 0, "disagree": 0, "too_close_to_tell": 1}, "mean_difference": -0.015, "mean_absolute_difference_as_percent_of_the_mean_size": 33.3, "mean_absolute_difference_in_changes_between_members_as_percent_of_their_mean_size": null}, "ωB97M-V against r²SCAN+rVV10": {"on_each_member's_sign": {"agree": 1, "disagree": 0, "too_close_to_tell": 1}, "on_each_pair's_order": {"agree": 0, "disagree": 0, "too_close_to_tell": 1}, "mean_difference": 0.025, "mean_absolute_difference_as_percent_of_the_mean_size": 55.6, "mean_absolute_difference_in_changes_between_members_as_percent_of_their_mean_size": null}, "RPBE against r²SCAN+rVV10": {"on_each_member's_sign": {"agree": 0, "disagree": 0, "too_close_to_tell": 2}, "on_each_pair's_order": {"agree": 0, "disagree": 0, "too_close_to_tell": 1}, "mean_difference": -0.065, "mean_absolute_difference_as_percent_of_the_mean_size": 144.4, "mean_absolute_difference_in_changes_between_members_as_percent_of_their_mean_size": null}}}]}